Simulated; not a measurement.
{"formula": "FeAlTeO6", "space_group": "P-31c", "property": "refractive index and optical absorption", "method": {"name": "r²SCAN+U by independent particles, moved to HSE06's gap, without excitons, local fields, phonons or spin–orbit coupling", "program": "dft", "known_error": "We have no test on magnets, and in our tests on 54 other crystals with direct gaps over 1.2 eV, it missed the refractive index measured below the gap by 3% on average."}, "notes": ["In a magnet one shift for all transitions is crude, and those within an ion's own shell, which colour many such crystals, are missing. If p, d or f levels of Te form a band edge, spin–orbit coupling mixes them, which can brighten a weak or forbidden transition, though not one that parity forbids, and can shrink the spread between polarisations.", "The onsets share the error of HSE06's gap. In our tests on 44 magnetic insulators of 3d metals, HSE06 missed the measured gap, mostly an edge of absorption, by 0.7 eV on average, and was usually too wide.", "The remaining notes are on the crystal's structure and ground state.", "In our tests on oxides, the gap in r²SCAN with a U missed measured ones by 0.5 eV on average, and was about as often too wide as too narrow.", "r²SCAN+U can choose the wrong magnetic order, or give one to a crystal that really has none."], "values": {"refractive_index_at_long_wavelengths": 2.02, "electronic_permittivity": 4.1, "refractive_index_at_589_nm": 2.09, "refractive_index_at_589_nm_by_polarisation": {"across c": 2.1, "along c": 2.09}, "birefringence_at_long_wavelengths": 0.023, "birefringence_at_589_nm": 0.008, "abbe_number": 19, "onset_of_direct_absorption_at_1_per_μm_eV": 3.59, "onset_above_band_gap_eV": 0.12, "onset_of_direct_absorption_at_10_per_μm_eV": 3.73, "direct_absorption_at_589_nm_per_μm": 0, "efficiency_of_an_ideal_solar_cell_0.5_μm_thick_by_direct_absorption_percent": 1.0}, "structure": {"cell": {"a": 4.926, "c": 8.771}, "sites": [["Fe", "2b", 0, 0, 0], ["Al", "2c", "1/3", "2/3", 0.25], ["Te", "2d", "2/3", "1/3", 0.25], ["O", "12i", 0.0036, 0.3493, 0.1323]], "relaxed_in": "r²SCAN+U (U = 2.5 eV on Fe)", "starting_structure": "a calculated one from the Alexandria database"}, "ground_state": {"method": "r²SCAN+U", "program": "dft", "energy_above_hull_meV_per_atom": 70, "magnetic_order": "antiferromagnetic"}, "notes_on_the_results": {"notes": ["Every transition is moved up by 1.07 eV, which makes the least direct gap 3.47 eV, as in HSE06. That is also its band gap.", "The transition across r²SCAN+U's least direct gap, at L, is weak: its Kane energy 2|p|²/m is 0.02 eV, as a mean over polarisations (0.02 across c and 0.00 along c). No transition at that point up to 3.0 eV higher has a mean Kane energy of 1 eV.", "Some polarisation reaches 1 per μm at 3.56 eV, and at 3.65 eV all of them do, a spread of 0.09 eV. By axis, it is first reached at 3.56 eV across c and 3.65 eV along c.", "Up to 10 eV, the mean ε₂, smoothed, has 5 peaks, of which the lowest in energy and the most prominent are 2.9 at 3.9 eV, 1.9 at 4.6 eV, 4.1 at 5.3 eV and 3.3 at 6.9 eV."]}, "run_times": {"this_property": ["HSE06 single point with band energies (18 atoms, 48 k-points, bands at 3 k-points, spin-polarised): 32 s on 16 vCPUs (AMD EPYC).", "r²SCAN+U single point with independent-particle optics, 2 runs (18 atoms, 320 k-points, spin-polarised): 29 s (1 k-point for the optics, 35 empty bands) and 12 min (55 empty bands) on 16 vCPUs (AMD EPYC).", "Together these used 3.4 vCPU-hours."]}}